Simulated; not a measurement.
{"material": "AlN with Zn on 8.33% of the cation sites and Hf on 8.33% of the cation sites, as a (0001) film at +2% biaxial strain", "series": ["AlN with 4 X on cation sites and 4 Hf on cation sites, in a cell of 48 formula units, as a film at +2% strain: the element X changes", "AlN with 4 Zn on cation sites and 4 X on cation sites, in a cell of 48 formula units, as a film at +2% strain: the element X changes", "AlN with 4 Zn on cation sites and 4 Hf on cation sites, in a cell of 48 formula units, as a film: the strain changes", "AlN with n Zn on cation sites and n Hf on cation sites, in a cell of 48 formula units, as a film at +2% strain: the number n changes"], "method": "Plane-wave PAW DFT in our DFT code, with static nuclei, in a neutral periodic cell of 48 formula units, Al40Zn4Hf4N48. Structures were searched with the learned potential PET-MAD, which also proposed the steps, and relaxed on r²SCAN+rVV10's forces at the k-point (¼, ¼, ¼). Values in r²SCAN, PBEsol and LDA are each relaxed again in that functional, on its own lattice, and HSE06's are single points on the r²SCAN+rVV10 structures. Energies, gaps and charges are taken on four k-points that include Γ, after a search for lower electronic states, which also tries spin in the main method, and in the others if the gap is narrow. A gap is between the last filled and the first empty level there, a defect's included. The smooth cutoff is centred at 570 eV, or 510 eV in HSE06. The film is a bulk cell with no surfaces, whose plane is held at this strain from the same composition's stress-free wurtzite phase (positive is tensile). Its height is free. The cations are in one fixed quasi-random arrangement. Coordinations are Hoppe's effective ones, with their weighted bond lengths. The layered structure is the wurtzite's own cell, relaxed with each column's mean buckling held at zero, so it needn't be a minimum. Two cells' levels are lined up by the mean electrostatic potential at their N atoms. There is no vibrational, surface or interface energy.", "known_errors": ["The checks against measurements give mean differences, for r²SCAN+rVV10 unless another method is named. Our marks were set beforehand. A value's is in brackets, and changes between compositions or stresses have to be within 50% of their size, with 80% going the right way.", "The lattice constant a, against AlScN and GaScN films: 0.8% off on 13 values (mark 1%); the changes are 31% off; 9 of 9 go the right way. This met our marks.", "The ratio c/a, against AlScN, AlBN, GaScN and ZnMgO films: 0.9% off on 20 values (mark 1.5%); the changes are 33% off; 12 of 12 go the right way. This met our marks.", "The HSE06 gap, against AlScN, AlBN, AlYN and ZnMgO films: 12% off on 13 values (mark 10%); the changes are 39% off; 7 of 8 go the right way. This missed our marks.", "The dopant's share past which rock salt is lower than wurtzite, against where it first appears in films: 33% off on 4 values (mark 25%). This missed our marks. It's 49% against 35 to 40% in AlScN, 37% against 58% in ZnMgO, and 19% against 30% in AlCrN.", "Other dopants weren't checked, nor the effects of vacancies or strain.", "VASP's r²SCAN+rVV10 differs by 1% on 7 energies (of 339 meV per formula unit on average).", "In undoped crystals, on 33 energies (of 350 meV per formula unit on average), the differences from the RPA are 3% for r²SCAN+rVV10, 5% for r²SCAN, 9% for PBEsol, 6% for LDA and 4% for HSE06.", "A doped cell's stress-free phases are searched twice, the second time harder. So a lower form may remain.", "Another quasi-random arrangement of the dopants changed 36 energies between phases by 5% on average, and 27 meV per formula unit at most."], "energy_over_the_wurtzite_phase_meV_per_formula_unit": {"layered hexagonal (held flat)": {"r²SCAN+rVV10": 228.0, "r²SCAN": 235.3, "PBEsol": 197.1, "LDA": 198.8, "HSE06": 230.4, "methods_agree_on_the_sign": "yes"}}, "lowest_of_these": {"r²SCAN+rVV10": "wurtzite", "r²SCAN": "wurtzite", "PBEsol": "wurtzite", "LDA": "wurtzite", "HSE06": "wurtzite"}, "changes": {"from": "AlN with Zn on 8.33% of the cation sites and Hf on 8.33% of the cation sites, as a (0001) film at 0% biaxial strain", "the layered hexagonal (held flat) phase's energy over the wurtzite phase's, in meV per formula unit": {"r²SCAN+rVV10": -129.8, "r²SCAN": -127.1, "PBEsol": -125.5, "LDA": -131.3, "HSE06": -127.4, "methods_agree_on_the_sign": "yes"}, "the wurtzite phase's gap, in eV": {"r²SCAN+rVV10": -0.03, "r²SCAN": -0.03, "PBEsol": -0.04, "LDA": -0.04, "HSE06": -0.04, "methods_agree_on_the_sign": "too close to tell"}, "the wurtzite phase's last filled and first empty levels, in eV": {"HSE06": [0.16, 0.12]}}, "phases": {"wurtzite": {"search": "PET-MAD relaxed 17 starts, of which 17 kept this phase, and r²SCAN+rVV10 refined 1.", "r²SCAN+rVV10": {"a_A": 3.225, "c_A": 4.931, "c_over_a": 1.529, "mean_u": 0.3923, "least_and_most_buckling_of_a_column_A": [0.29, 0.6], "volume_per_cation_site_A3": 22.2, "by_element": {"Al": {"coordination": 4.0, "bond_A": 1.911, "bader_charge_e": 2.5}, "Zn": {"coordination": 3.9, "bond_A": 2.058, "bader_charge_e": 1.09}, "Hf": {"coordination": 4.1, "bond_A": 2.055, "bader_charge_e": 2.35}, "N": {"coordination": 3.9, "bond_A": 1.93, "bader_charge_e": -2.37}}, "mean_stress_in_the_plane_GPa": 7.8}, "r²SCAN": {"a_A": 3.229, "c_A": 4.941}, "PBEsol": {"a_A": 3.232, "c_A": 4.929}, "LDA": {"a_A": 3.206, "c_A": 4.887}, "gap_eV": {"r²SCAN+rVV10": 2.88, "r²SCAN": 2.91, "PBEsol": 2.47, "LDA": 2.45, "HSE06": 3.7}}, "layered hexagonal (held flat)": {"r²SCAN+rVV10": {"a_A": 3.225, "c_A": 4.415, "c_over_a": 1.369, "mean_u": 0.5, "least_and_most_buckling_of_a_column_A": [0.0, 0.0], "volume_per_cation_site_A3": 19.88, "by_element": {"Al": {"coordination": 3.8, "bond_A": 1.879, "bader_charge_e": 2.52}, "Zn": {"coordination": 3.9, "bond_A": 1.998, "bader_charge_e": 1.13}, "Hf": {"coordination": 4.5, "bond_A": 2.035, "bader_charge_e": 2.34}, "N": {"coordination": 3.8, "bond_A": 1.896, "bader_charge_e": -2.39}}, "mean_stress_in_the_plane_GPa": -16.2}, "r²SCAN": {"a_A": 3.229, "c_A": 4.429}, "PBEsol": {"a_A": 3.232, "c_A": 4.414}, "LDA": {"a_A": 3.206, "c_A": 4.37}, "gap_eV": {"r²SCAN+rVV10": 2.58, "r²SCAN": 2.6, "PBEsol": 2.14, "LDA": 2.1, "HSE06": 3.33}, "last_filled_and_first_empty_levels'_shifts_from_the_wurtzite_phase_eV": {"HSE06": [0.75, 0.39]}}}, "r²SCAN+rVV10_structure_of_the_wurtzite_phase": {"cell_A": [[9.674, 0.0, 0.0], [0.0, 11.171, 0.0], [0.0, 0.0, 9.861]], "fractional_positions": {"Al": "0.9997 0.9998 0.9990; 0.1658 0.2466 0.9990; 0.0019 0.1614 0.2516; 0.1647 0.4080 0.2494; 0.9994 0.9990 0.5027; 0.1643 0.2449 0.5028; 0.0000 0.1655 0.7503; 0.1636 0.4122 0.7535; 0.0057 0.5031 0.9947; 0.1602 0.7558 0.9941; 0.0023 0.6728 0.2543; 0.1636 0.9250 0.2524; 0.9973 0.5005 0.5072; 0.1622 0.7583 0.5056; 0.0001 0.6683 0.7498; 0.1659 0.9203 0.7513; 0.3327 0.0007 0.9973; 0.5009 0.2474 0.9992; 0.3321 0.1665 0.2508; 0.5002 0.4028 0.2471; 0.5026 0.2430 0.5027; 0.3340 0.1639 0.7511; 0.3327 0.4924 0.9982; 0.4991 0.7566 0.9894; 0.5001 0.9292 0.2549; 0.5014 0.7587 0.5093; 0.4993 0.9208 0.7514; 0.8326 0.2434 0.9940; 0.6658 0.1594 0.2520; 0.6688 0.9986 0.5013; 0.8335 0.2454 0.5054; 0.6652 0.1647 0.7513; 0.8350 0.4157 0.7554; 0.6615 0.4978 0.9890; 0.8394 0.7541 0.9938; 0.8362 0.9234 0.2525; 0.6714 0.4979 0.5113; 0.8365 0.7530 0.5069; 0.6694 0.6690 0.7526; 0.8344 0.9188 0.7518", "Zn": "0.3318 0.0024 0.5030; 0.5011 0.4091 0.7523; 0.3312 0.6707 0.7549; 0.6670 0.9998 0.9999", "Hf": "0.3277 0.6702 0.2251; 0.3342 0.4975 0.4972; 0.8371 0.4125 0.2386; 0.6685 0.6728 0.2426", "N": "0.9996 0.0025 0.1929; 0.1621 0.2473 0.1927; 0.9980 0.1652 0.4448; 0.1519 0.4114 0.4420; 0.9991 0.0025 0.6945; 0.1649 0.2485 0.6958; 0.0002 0.1659 0.9432; 0.1656 0.4139 0.9469; 0.0136 0.5086 0.1907; 0.1518 0.7620 0.1902; 0.9992 0.6648 0.4466; 0.1543 0.9146 0.4406; 0.9997 0.4992 0.6994; 0.1558 0.7571 0.6956; 0.0008 0.6659 0.9427; 0.1650 0.9189 0.9456; 0.3312 0.0025 0.1944; 0.5025 0.2422 0.1942; 0.3319 0.1817 0.4395; 0.5167 0.4107 0.4414; 0.3310 0.0000 0.7070; 0.4998 0.2364 0.6910; 0.3322 0.1683 0.9465; 0.4975 0.4148 0.9588; 0.3327 0.4839 0.2039; 0.5011 0.7678 0.1869; 0.3332 0.6787 0.4412; 0.5104 0.9140 0.4437; 0.3214 0.4955 0.6974; 0.5101 0.7544 0.6988; 0.3301 0.6637 0.9795; 0.4896 0.9148 0.9411; 0.6693 0.9986 0.2068; 0.8344 0.2367 0.1906; 0.6706 0.1656 0.4452; 0.8347 0.4156 0.4475; 0.6696 0.9999 0.6946; 0.8345 0.2513 0.6973; 0.6664 0.1769 0.9405; 0.8362 0.4170 0.9556; 0.6560 0.4954 0.1874; 0.8458 0.7571 0.1909; 0.6681 0.6653 0.4503; 0.8355 0.9149 0.4463; 0.6791 0.5052 0.7006; 0.8344 0.7507 0.6976; 0.6680 0.6677 0.9527; 0.8451 0.9127 0.9411"}}, "run_times": ["one phase's search with PET-MAD, and its r²SCAN+rVV10 relaxations in our DFT code (96 atoms): 215 s on 4 vCPUs (AMD EPYC).", "one phase's search with PET-MAD, and its r²SCAN+rVV10 relaxations in our DFT code (96 atoms): 157 s on 8 vCPUs (AMD EPYC).", "one phase's r²SCAN+rVV10 relaxations in our DFT code as a clamped film, with starts and steps from PET-MAD (96 atoms): 362 s on 8 vCPUs (Intel Xeon).", "one route's r²SCAN+rVV10 relaxations and elastic bands in our DFT code, with starts and steps from PET-MAD (96 atoms): 826 s on 8 vCPUs (AMD EPYC 9755).", "r²SCAN+rVV10 single points in our DFT code, with a search for lower electronic states and Bader charges (96 atoms): 420 s on 8 vCPUs (AMD EPYC 9755).", "the phases, bands and saddle relaxed again in r²SCAN, in our DFT code, with steps from PET-MAD (96 atoms): 396 s on 8 vCPUs (AMD EPYC 9755).", "r²SCAN single points in our DFT code, with a search for lower electronic states (96 atoms): 260 s on 8 vCPUs (AMD EPYC 9755).", "the phases, bands and saddle relaxed again in PBEsol, in our DFT code, with steps from PET-MAD (96 atoms): 260 s on 8 vCPUs (AMD EPYC 9755).", "PBEsol single points in our DFT code, with a search for lower electronic states (96 atoms): 59 s on 8 vCPUs (AMD EPYC 9755).", "the phases, bands and saddle relaxed again in LDA, in our DFT code, with steps from PET-MAD (96 atoms): 269 s on 8 vCPUs (AMD EPYC 9755).", "LDA single points in our DFT code, with a search for lower electronic states (96 atoms): 50 s on 8 vCPUs (AMD EPYC 9755).", "HSE06 single points in our DFT code, with a search for lower electronic states (96 atoms): 26 s on one H100."]}